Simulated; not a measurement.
{"formula": "Ba2Pt4Zn3In", "space_group": "P-4m2", "property": "plasma frequency and Fermi velocity", "method": {"name": "r²SCAN", "program": "The DFT code and BoltzTraP2 26.3.1", "known_error": "In our tests on 28 metals, its plasma frequencies missed the measured ones by 13% in the median and were mostly too high, most of all in the magnets Fe and FeSn, at 1.7 and 2.6 times the measured."}, "notes": ["BoltzTraP2 interpolated the bands from 252 irreducible k-points. The sums over the Fermi surface are at 300 K, without spin–orbit coupling. The plasma frequency is Drude's, unscreened. All electrons are taken to have one mean free path λ, which isn't calculated. Correlations that make electrons heavier are left out."], "values": {"plasma_frequency_eV": 4.0, "rms_fermi_velocity_1e5_m_per_s": 5.79, "resistivity_times_mean_free_path_1e-16_ohm_m2": 19.3, "lowest_plasma_frequency_eV": 2.9, "highest_plasma_frequency_eV": 4.45, "resistivity_times_mean_free_path_along_best_axis_1e-16_ohm_m2": 15.7, "resistivity_times_mean_free_path_along_worst_axis_1e-16_ohm_m2": 35.4}, "structure": {"cell": {"a": 4.443, "c": 10.865}, "sites": [["Ba", "2g", 0, 0.5, 0.236], ["Pt", "1a", 0, 0, 0], ["Pt", "1b", 0.5, 0.5, 0], ["Pt", "2g", 0, 0.5, 0.6394], ["Zn", "1c", 0.5, 0.5, 0.5], ["Zn", "2g", 0, 0.5, 0.8794], ["In", "1d", 0, 0, 0.5]], "relaxed_in": "r²SCAN", "starting_structure": "a calculated one from the Alexandria database"}, "ground_state": {"method": "r²SCAN", "program": "dft", "energy_above_hull_meV_per_atom": 48, "magnetic_order": "none"}, "notes_on_the_results": {"notes": ["The plasma frequency is 4.45 eV in the ab plane and 2.90 along c, with a root mean square of 4.00. On their own k-mesh, these sums have 0.39 states per eV and atom at the Fermi level.", "The resistivity times λ is 15.7 × 10⁻¹⁶ Ω m² in the ab plane and 35.4 along c, with a harmonic mean of 19.3."]}, "run_times": {"this_property": ["r²SCAN single point with band energies (10 atoms, 200 k-points, bands at 50 k-points): 27 s on 4 vCPUs (AMD EPYC).", "r²SCAN single point with band energies, 4 runs (10 atoms, 200 k-points): from 14 s (bands at 105 k-points) to 37 s (bands at 320 k-points) on 16 vCPUs (AMD EPYC), summing to 1.9 min.", "BoltzTraP2, band interpolation and Boltzmann transport, 3 runs (10 atoms, 8 bands): from 7 s (50 irreducible k-points) to 8 s (252 irreducible k-points) on 4 vCPUs (Intel Xeon), summing to 22 s.", "Together these used 34 vCPU-minutes."]}}